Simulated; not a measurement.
{"property": "adsorption energy beyond DFT", "adsorbate": "HCl", "adsorbate_name": "hydrogen chloride", "adsorbate_formula": "HCl", "surface": "TiN(111), with a full layer of NH in the places of the next N", "series": ["Adsorption of the hydrides of Si, P, S and Cl on TiN(111), with a full layer of NH in the places of the next N, changing the element", "Adsorption of the hydrogen halides on TiN(111), with a full layer of NH in the places of the next N, changing the halogen", "Adsorption of chlorinating gases on TiN(111), with a full layer of NH in the places of the next N, changing the gas", "Adsorption of HCl on NHx-ended nitrides, changing the nitride", "Adsorption of HCl on TiN(111), changing how the surface is ended"], "definition": "The energy of the slab with one adsorbate, less those of the relaxed clean slab and the free adsorbate, so that a negative one means binding. It has no zero-point, thermal or spin–orbit term.", "slab": "The slab was cut from the bulk crystal, with 7 atomic layers, of which 4 are Ti. The lowest 3 are held at the bulk's places. A held layer of O covers its back. Its cell has 48 Ti, 48 N, 12 H and 12 O, and one adsorbate on one side, which is 1.08 per nm².", "structures": "A value beyond DFT is from single points on r²SCAN+rVV10's lattice and structures, and not at its own minimum. The structure with the adsorbate is the lowest found in which it stays whole, from poses that learned potentials proposed. No atom of it is within bonding distance of the surface, and it has no ordinary hydrogen bond.", "methods": {"RPA": "Exact exchange and the RPA's correlation on PBEsol's orbitals, with PAW, cutoffs of 570 eV for the orbitals and 200 eV for the response, and the DFT code's own corrections for that cutoff and for the mesh. It takes the whole slab, without spin, in a cell 26 Å high, with a shifted 2×2 mesh, and the free adsorbate in a box. The slab has Fermi–Dirac smearing of 0.1 eV.", "the functionals": "Plane-wave PAW DFT, with a dipole correction and Gaussian smearing of 0.2 eV, extrapolated to none. r²SCAN+rVV10 relaxed the slabs at a cutoff of 570 eV with a shifted 2×2 mesh, and their energies are single points with a shifted 3×3 mesh. rev-vdW-DF2 and vdW-DF2 each relaxed the lowest structure and its references again, with no search of its own (so a looser form may be lower in it) and with the slab scaled to its own lattice, at 510 eV (570 for vdW-DF2). The free adsorbate is in a box, at Γ with 0.01 eV of smearing. The DFT code's cutoffs are the middle of a smooth edge, and its single points have its search for lower electronic states. The slab's runs have no spin."}, "known_errors": {"beyond DFT": "This sort of face and adsorbate is unchecked against measurements. In tests of convergence alone, a finer mesh or a higher response cutoff moved the RPA by 0.01 eV (1%) on average.", "the functionals": "This sort of face wasn't checked against measurements. On others r²SCAN+rVV10 mostly bound small adsorbates too strongly, with mean errors of 23% for atoms, radicals and CO on bare metals, 31% for other molecules there and 41% on bare conducting compounds. Against the RPA on its own structures, on Cu, Ru, Mo and TiN, r²SCAN+rVV10 bound molecules more strongly by 0.42 eV on average (44%, in 38 cases), and atoms and radicals by 0.45 eV (12%, in 17). rev-vdW-DF2 did so by 21% and 13%. In 70 random cases, two searches that were at least as thorough as this one differed by over 0.05 eV in five (by up to 1.2 eV, or about 50%), and in a sixth only one of them found a minimum with the molecule whole. So a lower structure is missed in a few per cent or more. In 25 cases, 1.3 to 2 times the area moved the energy by 0.02 eV on average (1%), and 0.19 at most. On ten metallic faces two more held layers moved CO's and O's energies by 0.06 eV on average (2%), and by 0.13 at most."}, "notes": ["The full, ordered layer is an idealised ending.", "In r²SCAN+rVV10 the search also met a lower product of a reaction, so the whole adsorbate is at best metastable."], "adsorption_energy_eV": {"RPA": -0.11, "r²SCAN+rVV10": -0.15, "rev-vdW-DF2": -0.14, "vdW-DF2": -0.16}, "agreement": "All the methods agree on the sign.", "structure": {"about": "In Å, from the slab's nearest atom, with z along the outward normal.", "cell_ang": [[10.347, 0.0, 0.0], [-5.174, 8.961, 0.0], [0.0, 0.0, 27.0]], "adsorbate": ["Cl 1.77 0.00 2.08", "H 1.77 -0.01 3.36"], "nearest_atoms_of_the_slab": ["H 0.00 0.00 0.00", "H 2.66 -1.53 0.00", "H 2.66 1.53 0.00", "N 0.05 0.01 -1.01", "N 2.64 -1.49 -1.01", "N 2.64 1.51 -1.01", "H 0.05 -2.98 0.01", "H 0.05 2.98 0.00", "H 5.21 0.00 0.00", "Ti 0.92 -1.48 -2.08"]}, "run_times": ["the RPA on PBEsol's orbitals, in the DFT code (122 atoms): 224 s on one H100.", "the RPA on PBEsol's orbitals, in the DFT code, 2 runs (2 to 120 atoms): 21 to 188 s each on one H200."]}